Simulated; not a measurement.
{"property": "core-level binding energies and their shifts (XPS)", "surface": "α-cristobalite SiO₂(101) with 4.9 single silanols per nm²", "species": "What this step leaves on the surface.", "step": "Co-reactant's ligand exchange, on α-cristobalite SiO₂(101) with 4.9 single silanols per nm²: first Mo(NtBu)₂(NMe₂)₂ binds at O–H and loses NMe₂ as HNMe₂; and in this step NH₃ replaces the grafted group's NMe₂ with NH₂, releasing HNMe₂", "equation": "O–Mo(NtBu)₂(NMe₂)* + NH₃ → O–Mo(NtBu)₂(NH₂)* + HNMe₂", "notation": "A star marks what is bound to the surface. The atoms before a grafted atom count the surface's hydrogens that its ligands have taken, and it may be bonded to more. NtBu is tert-butylimido and NMe₂ is dimethylamido.", "molecules": ["Mo(NtBu)₂(NMe₂)₂, bis(tert-butylimido)bis(dimethylamido)molybdenum", "NH₃, ammonia", "HNMe₂, dimethylamine"], "structure_from": "r²SCAN+rVV10 in our DFT code relaxed it, after a search with a learned potential. In that functional the step's energy is +0.30 eV, where a negative one is downhill. That doesn't show that the step occurs, and the product may have lower forms.", "series": ["Core levels after a step on α-cristobalite SiO₂(101) with 4.9 single silanols per nm²: first M(NtBu)₂(NMe₂)₂ binds at O–H and loses NMe₂ as HNMe₂; and in this step NH₃ replaces the grafted group's NMe₂ with NH₂, releasing HNMe₂, changing the central atom M", "Core levels after a step on α-cristobalite SiO₂(101) with 4.9 single silanols per nm²: first Mo(NtBu)₂(NMe₂)₂ binds at O–H and loses NMe₂ as HNMe₂; and in this step HY replaces the grafted group's NMe₂ with Y, releasing HNMe₂, changing the molecule HY"], "slab": "The slab was cut from the bulk crystal, with two sheets of tetrahedra. Its lowest layers are held at the bulk's places, and their cut bonds are capped with H. Its top was annealed with the learned potential PET-MAD-S 1.6, and r²SCAN+rVV10 then chose among several forms. Here its cell has 64 O, 32 Si, 35 H, Mo, 8 C and 3 N in all, on 1.63 nm², which makes 0.61 of the added species per nm².", "definition": "A binding energy is the energy that takes one electron out of that atom's core shell, with the other electrons relaxed and the nuclei held, as in the main line of an X-ray photoelectron spectrum (XPS). It counts from the clean face's vacuum level, with the substrate's own lines held where they are on the clean face, as spectra are aligned in practice. A measured spectrum counts from the sample's Fermi level, and so lies several eV lower, so it's the distances between the lines here, the substrate's included, that compare with one. A shift is this line less the other, so that a positive one is a higher binding energy. Its initial-state part is the change in the depth of the shell's Kohn–Sham level without a hole, and its final-state part is the rest, which is negative where the hole is better screened. Satellites, multiplets and vibrations are left out.", "method": "Plane-wave PAW DFT in VASP 6.6.1, in r²SCAN, HSE06 and PBEsol, all on that one structure, with a cutoff of 450 eV, real-space projectors, Gaussian smearing of 0.05 eV, the Γ point, and the Coulomb kernel cut off across the vacuum. The PAW files are O, Si_GW, H, Mo_sv, C and N_GW. Each energy is the difference of two self-consistent total energies, with and without the hole (ΔSCF). The hole is spherical and has no spin, and the rest of the core is frozen. The runs have no spin. The electron leaves the slab. Our own classical correction turns the thin slab, with a hole in every cell, into a thick solid with one hole. It treats the hole as a charge in a layered dielectric (after Komsa and Pasquarello, Phys. Rev. Lett. 110, 095505, 2013), whose permittivity is the slab's own answer to a field in r²SCAN. With a hole the bands' fillings are held, with few or no empty bands, so VASP's warnings of too few bands and of their order are expected. The energy is minimised until a step gains under 3 meV, or for at most 16 steps (twice, if those still gain over 30), in PBEsol from the ground state's orbitals, and then in each other functional from the last one's. That aims at the state which grows out of the ground state, though where the hole pulls an empty level down, electrons can drift into it. Charges are Bader's, from critic2, and count the hole's own. They're only a rough guide to a shift, since a hole makes its atom's basin swell, and the border between two atoms of one element moves easily. So a species' gain of Bader electrons overstates what the hole draws from the slab, most of all where its atom is bonded to the surface. A bond here is a distance within about 0.4 Å of the sum of two covalent radii.", "scale": "", "known_errors": "Our lab check was on OH, water and small molecules on oxides, half of them on TiO₂. r²SCAN missed 14 measured shifts between two lines of one element in one sample by 0.30 eV on average, or 11% of their mean size (HSE06 by 0.31 eV and PBEsol by 0.29 eV), and by 1.1 at most, and had the right sign in 14 of the 14 of 0.2 eV or more. It missed 4 distances between lines of unlike elements by 0.34 eV on average, or 0.16% (HSE06 by 0.26 eV and PBEsol by 0.53 eV), and by 0.5 at most. That met our own marks. It had no case like this one, with such a species on this sort of substrate, so these values' errors may be larger. A transition metal's own line in a compound is less sure: r²SCAN missed 6 measured shifts of Ti, Cr, Fe and Co between gases by 0.45 eV on average, or 18% (HSE06 by 0.30 eV). The scale of Mo is set in a metallic crystal, and carries over to other materials less well. On such scales r²SCAN's binding energies of gases were off from measurements by -0.1 to +0.1 eV for Sn, -1.2 to -0.3 eV for Ti, -1.1 to -0.3 eV for Cr, +0.3 to +0.4 eV for Fe and +0.2 to +0.9 eV for Co (at most 0.3%), and no other element was tested. A distance between such a line and another element's has that error too, and shifts between like compounds should be surer. On the molecules by which we chose the PAW files, r²SCAN's shifts differed on average from those of all-electron PySCF, whose whole core relaxes, by 0.17 eV for Mo (3%; 4 molecules; 0.04 eV in the final-state part alone), 0.04 eV for N (1%; 8 molecules; 0.02 eV in the final-state part alone), 0.05 eV for C (1%; 10 molecules; 0.03 eV in the final-state part alone), 0.03 eV for O (2%; 8 molecules; 0.05 eV in the final-state part alone) and 0.18 eV for Si (7%; 6 molecules; 0.11 eV in the final-state part alone). In tests on a few insulators and semiconductors, a line moved by 0.03 eV on average and 0.16 at most with the holes twice as far apart, at the same coverage (21 holes, in PBEsol); by 0.03 eV on average and 0.10 at most with a thicker slab (9 holes, in PBEsol); by 0.01 eV on average and 0.08 at most with a finer k-mesh (15 holes, in PBEsol); by 0.03 eV on average and 0.13 at most with a cutoff of 600 eV and exact projectors (9 holes, in r²SCAN). Between our thin slabs of one compound, the distance of the substrate's own lines from each other varies by up to about 0.4 eV (0.7 in SrTiO₃). No shift of a surface species from a free molecule was checked against measurements, and such a one also has the error of the face's vacuum level. The lines are for this coverage, and include the field of the species in the other cells. In three PBEsol tests outside metals, a quarter of the coverage moved a line by 0.14 to 0.37 eV, or 14 to 27% of the species' change to the vacuum level. A line also depends on its structure: bonds 0.02 Å shorter moved one molecule's Hf 4f by 0.22 eV.", "substrate": {"about": "Its own lines are of a hole on one atom near the clean slab's middle, which is only 4 Å under its outermost atoms, moved by their initial-state shifts to the mean of that element's atoms there.", "binding_energy_eV": {"Si 2p3/2": {"r²SCAN": 108.64, "HSE06": 108.69, "PBEsol": 108.4}, "O 1s": {"r²SCAN": 537.97, "HSE06": 537.95, "PBEsol": 537.94}}, "electronic_permittivity_in_the_slab's_middle_in_r²SCAN": 2.2, "change_of_the_vacuum_level_from_the_clean_face's_in_r²SCAN_eV": -0.81}, "lines": [{"line": "Mo 3d5/2", "atom": "Mo1", "which_is": "Mo in C8H20MoN3, bonded to 3 N, and to O of the surface", "atoms_like_it_with_itself": 1, "bond_lengths_ang": {"N": [1.72, 1.75, 2.01], "surface O": [1.92]}, "height_over_the_clean_face's_outermost_heavy_atom_ang": 1.3, "binding_energy_eV": {"r²SCAN": 236.52, "HSE06": 237.1, "PBEsol": 236.14}, "shifts": [{"from": "free Mo(NtBu)2(NMe2)2's Mo bonded to 4 N", "eV": {"r²SCAN": 1.35, "HSE06": 1.35, "PBEsol": 1.31}, "initial-state_part_in_r²SCAN_eV": 1.68, "final-state_part_in_r²SCAN_eV": -0.33}], "in_r²SCAN": {"bader_charge_without_and_with_the_hole_e": [2.31, 2.0], "species'_gain_of_bader_electrons_with_the_hole": 0.24, "correction_for_the_hole's_images_already_included_eV": 2.26}}, {"line": "N 1s", "atom": "N2", "which_is": "N in C8H20MoN3, bonded to 2 H and Mo", "atoms_like_it_with_itself": 1, "bond_lengths_ang": {"H": [1.01, 1.01], "Mo": [2.01]}, "hydrogen_bonds": ["accepted from O, 1.77 Å from the H"], "height_over_the_clean_face's_outermost_heavy_atom_ang": 1.6, "binding_energy_eV": {"r²SCAN": 404.09, "HSE06": 404.14, "PBEsol": 404.14}, "shifts": [{"from": "free NH3's N bonded to 3 H", "eV": {"r²SCAN": -1.43, "HSE06": -1.38, "PBEsol": -1.38}, "initial-state_part_in_r²SCAN_eV": 1.15, "final-state_part_in_r²SCAN_eV": -2.58}], "in_r²SCAN": {"bader_charge_without_and_with_the_hole_e": [-1.34, -1.25], "species'_gain_of_bader_electrons_with_the_hole": 0.17, "correction_for_the_hole's_images_already_included_eV": 2.24}}, {"line": "C 1s", "atom": "C3", "which_is": "C in C8H20MoN3, bonded to N and 3 C", "atoms_like_it_with_itself": 2, "bond_lengths_ang": {"N": [1.45], "C": [1.53, 1.53, 1.53]}, "height_over_the_clean_face's_outermost_heavy_atom_ang": 3.2, "binding_energy_eV": {"r²SCAN": 291.46, "HSE06": 291.57, "PBEsol": 291.55}, "shifts": [{"from": "free Mo(NtBu)2(NMe2)2's C bonded to N and 3 C", "eV": {"r²SCAN": 0.47, "HSE06": 0.48, "PBEsol": 0.44}, "initial-state_part_in_r²SCAN_eV": 0.89, "final-state_part_in_r²SCAN_eV": -0.42}], "in_r²SCAN": {"bader_charge_without_and_with_the_hole_e": [0.45, -0.67], "species'_gain_of_bader_electrons_with_the_hole": 0.12, "range_of_the_like_atoms'_initial-state_shifts_from_this_one_eV": [0.0, 0.19], "correction_for_the_hole's_images_already_included_eV": 2.34}}, {"line": "N 1s", "atom": "N4", "which_is": "N in C8H20MoN3, bonded to C and Mo", "atoms_like_it_with_itself": 2, "bond_lengths_ang": {"C": [1.45], "Mo": [1.75]}, "hydrogen_bonds": ["accepted from O, 2.32 Å from the H"], "height_over_the_clean_face's_outermost_heavy_atom_ang": 2.1, "binding_energy_eV": {"r²SCAN": 402.95, "HSE06": 403.09, "PBEsol": 403.13}, "shifts": [{"from": "free Mo(NtBu)2(NMe2)2's N bonded to C and Mo", "eV": {"r²SCAN": 0.88, "HSE06": 0.9, "PBEsol": 0.85}, "initial-state_part_in_r²SCAN_eV": 1.28, "final-state_part_in_r²SCAN_eV": -0.4}], "in_r²SCAN": {"bader_charge_without_and_with_the_hole_e": [-1.13, -1.05], "species'_gain_of_bader_electrons_with_the_hole": 0.19, "range_of_the_like_atoms'_initial-state_shifts_from_this_one_eV": [0.0, 0.35], "correction_for_the_hole's_images_already_included_eV": 2.25}}, {"line": "C 1s", "atom": "C5", "which_is": "C in C8H20MoN3, bonded to 3 H and C", "atoms_like_it_with_itself": 6, "bond_lengths_ang": {"H": [1.09, 1.09, 1.09], "C": [1.53]}, "height_over_the_clean_face's_outermost_heavy_atom_ang": 2.0, "binding_energy_eV": {"r²SCAN": 290.18, "HSE06": 290.22, "PBEsol": 290.17}, "shifts": [{"from": "free Mo(NtBu)2(NMe2)2's C bonded to 3 H and C", "eV": {"r²SCAN": 0.3, "HSE06": 0.3, "PBEsol": 0.26}, "initial-state_part_in_r²SCAN_eV": 0.78, "final-state_part_in_r²SCAN_eV": -0.48}], "in_r²SCAN": {"bader_charge_without_and_with_the_hole_e": [-0.03, -1.1], "species'_gain_of_bader_electrons_with_the_hole": 0.08, "range_of_the_like_atoms'_initial-state_shifts_from_this_one_eV": [-0.09, 0.21], "correction_for_the_hole's_images_already_included_eV": 2.27}}, {"line": "O 1s", "atom": "O6", "which_is": "surface O bonded to Si, and to Mo of the species", "atoms_like_it_with_itself": 1, "bond_lengths_ang": {"Si": [1.6], "species Mo": [1.92]}, "height_over_the_clean_face's_outermost_heavy_atom_ang": -0.5, "binding_energy_eV": {"r²SCAN": 536.73, "HSE06": 536.71, "PBEsol": 536.78}, "shifts": [{"from": "the substrate's own line", "eV": {"r²SCAN": -1.25, "HSE06": -1.24, "PBEsol": -1.17}, "initial-state_part_in_r²SCAN_eV": -0.28, "final-state_part_in_r²SCAN_eV": -0.97}], "in_r²SCAN": {"bader_charge_without_and_with_the_hole_e": [-1.42, -0.83], "correction_for_the_hole's_images_already_included_eV": 2.13}}], "agreement_of_the_functionals": {"shifts_whose_sign_they_agree_on": 6, "shifts_whose_sign_they_disagree_on": 0, "their_mean_span": "0.05 eV, or 5% of the shifts' mean size"}, "clean_face's_top_atoms'_binding_energies_in_r²SCAN_eV": ["O bonded to H and Si, 0.3 Å deep: 538.52", "O bonded to 2 Si, 1.3 Å deep: 538.13", "O bonded to 2 Si, 1.9 Å deep: 538.04", "O bonded to 2 Si, 2.9 Å deep: 537.98"], "structure": {"about": "In Å, with z along the outward normal. The atoms with lines are numbered, and the rest of the species and the slab's nearest atoms follow.", "cell_ang": [[12.857, 0.0, 0.0], [-2.052, 12.692, 0.0], [0.0, 0.0, 24.0]], "atoms": ["Mo1 0.00 0.00 0.00", "N2 -1.59 1.19 0.34", "C3 2.33 0.77 1.92", "N4 1.34 0.73 0.86", "C5 0.72 -3.65 0.76", "O6 0.59 -0.37 -1.79", "C 3.44 1.73 1.49", "C 1.64 1.29 3.19", "C 2.89 -0.63 2.16", "H 4.20 1.81 2.27", "H 3.04 2.72 1.30", "H 3.92 1.36 0.58", "H 0.84 0.62 3.49", "H 2.36 1.37 4.00", "H 1.21 2.28 3.01", "H 3.36 -1.01 1.25", "H 2.09 -1.31 2.47", "H 3.64 -0.60 2.96", "C -0.82 -2.91 2.62", "C -0.57 -2.90 1.11", "C -1.76 -3.51 0.35", "N -0.44 -1.53 0.66", "H 0.02 -2.45 3.15", "H -1.73 -2.35 2.86", "H -0.94 -3.93 2.97", "H 0.91 -3.59 -0.31", "H 1.57 -3.23 1.30", "H 0.61 -4.70 1.03", "H -2.68 -2.98 0.58", "H -1.88 -4.56 0.64", "H -1.59 -3.46 -0.72", "H -1.35 2.08 0.77", "H -2.37 0.79 0.84", "Si 0.55 -1.24 -3.14", "H -2.44 2.03 -0.96", "H 1.27 2.46 -0.67", "O 4.35 -0.41 -1.21", "O 1.19 -0.28 -4.28", "H 4.14 -1.35 -1.21", "O -0.95 -1.72 -3.52", "O 1.39 -2.62 -3.04", "O 0.30 -5.02 -2.58", "O -2.96 2.56 -1.62", "O 0.53 2.86 -1.15", "O -2.28 -5.18 -3.04", "O -1.28 -6.77 -1.24", "O -5.03 -3.59 -1.25", "O -3.42 -1.90 -2.60", "H -4.77 -4.51 -1.16", "Si 1.96 1.15 -4.15", "O 3.12 1.13 -3.02", "Si 1.31 -4.17 -3.52", "O -2.30 0.47 -3.12", "Si -0.95 -6.04 -2.67", "O 0.94 2.34 -3.76", "Si 4.47 0.31 -2.66", "H -3.62 -6.95 -1.28"]}, "run_times": ["the ground state of a slab in VASP, in PBEsol and then r²SCAN and then HSE06, with its answer to a field (143 atoms): 1,539 s on 16 vCPUs (AMD EPYC).", "a core hole of a slab in VASP, in PBEsol and then r²SCAN and then HSE06, 6 runs (143 atoms): 1,018 to 1,632 s each on 16 vCPUs (AMD EPYC, Intel Xeon)."]}